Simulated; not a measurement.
{"formula": "La4Rh2I", "space_group": "R-3m", "property": "electric field gradients and quadrupole couplings", "method": {"name": "r²SCAN+rVV10", "program": "dft", "known_error": "In our tests on 74 crystals, 83 quadrupole couplings of various elements lay typically 10% from the measured ones, and within 25% four times in five, though small ones can be far off."}, "notes": ["The gradients are for atoms at rest. Vzz is the tensor's principal value of largest size. A coupling is the size of eQVzz/h, for the isotope's tabulated quadrupole moment Q (Stone, IAEA, INDC(NDS)-0833, 2021). A site's number counts its element's sites in the structure's order.", "Spin–orbit coupling is left out, which can move the gradients at and beside I. In our tests it moved some heavy elements' by next to nothing, and Bi's in Bi₂Se₃ by over half."], "caution": "Some of these results are doubtful; see the notes after them.", "values": {"sites": {"La1": {"Vzz_1e21_V_per_m2": 2.99, "asymmetry": 0.0, "isotope": "139La", "quadrupole_coupling_size_MHz": 14.9, "highest_NQR_line_MHz": 3.19}, "La2": {"Vzz_1e21_V_per_m2": 0.08, "asymmetry": 0.0, "isotope": "139La", "quadrupole_coupling_size_MHz": 0.416, "highest_NQR_line_MHz": 0.089}, "Rh": {"Vzz_1e21_V_per_m2": -4.01, "asymmetry": 0.0}, "I": {"Vzz_1e21_V_per_m2": 9.02, "asymmetry": 0.0, "Vzz_axis": "along c", "isotope": "127I", "quadrupole_coupling_size_MHz": 150, "highest_NQR_line_MHz": 45.0}}}, "structure": {"cell": {"a": 4.198, "c": 44.302}, "sites": [["La", "6c", 0, 0, 0.1264], ["La", "6c", 0, 0, 0.2754], ["Rh", "6c", 0, 0, 0.4257], ["I", "3a", 0, 0, 0]], "relaxed_in": "r²SCAN+rVV10", "starting_structure": "a calculated one from the Open Quantum Materials Database"}, "ground_state": {"method": "r²SCAN+rVV10", "program": "dft", "energy_above_hull_meV_per_atom": 39, "magnetic_order": "none"}, "notes_on_the_results": {"notes": ["By Löwdin's projections, I's p orbital along the axis of Vzz holds 1.70 electrons, and the two across it 1.79 each on average. These counts move charge from anions to cations, so they compare only between sites with like neighbours, and to about 0.03 electron. In our tests an imbalance of under 0.2 electron followed the gradient poorly.", "At La1, La2 and Rh, a coarser mesh of k-points may change the gradient by up to a quarter, or by 0.04 × 10²¹ V/m² where it is small."]}, "run_times": {"this_property": ["r²SCAN+rVV10 single point with electric field gradients, 2 runs (7 atoms): 23 s (1,024 k-points) and 35 s (2,000 k-points) on 16 vCPUs (Intel Xeon).", "r²SCAN+rVV10 single point (7 atoms, 432 k-points): 50 s on 4 vCPUs (Intel Xeon).", "Together these used 19 vCPU-minutes."]}}